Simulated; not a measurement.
{"formula": "Ti6Nb2Mo", "space_group": "P-3m1", "property": "plasma frequency and Fermi velocity", "method": {"name": "r²SCAN", "program": "The DFT code and BoltzTraP2 26.3.1", "known_error": "In our tests on 28 metals, its plasma frequencies missed the measured ones by 13% in the median and were mostly too high, most of all in the magnets Fe and FeSn, at 1.7 and 2.6 times the measured."}, "notes": ["BoltzTraP2 interpolated the bands from 2926 irreducible k-points. The sums over the Fermi surface are at 300 K, without spin–orbit coupling. The plasma frequency is Drude's, unscreened. All electrons are taken to have one mean free path λ, which isn't calculated. Correlations that make electrons heavier are left out.", "These are the figures of the magnetic order that is given, and can change much with that order.", "The remaining notes are on the crystal's structure and ground state.", "r²SCAN can give a metal moments that are too large, or that the real one lacks, and can choose the wrong order."], "structure": {"cell": {"a": 4.547, "c": 8.622}, "sites": [["Ti", "2c", 0, 0, 0.3263], ["Ti", "2d", "1/3", "2/3", 0.0994], ["Ti", "2d", "1/3", "2/3", 0.7777], ["Nb", "2d", "1/3", "2/3", 0.4443], ["Mo", "1a", 0, 0, 0]], "relaxed_in": "r²SCAN", "starting_structure": "a calculated one from the Alexandria database"}, "values": {"plasma_frequency_eV": 3.64, "rms_fermi_velocity_1e5_m_per_s": 2.64, "resistivity_times_mean_free_path_1e-16_ohm_m2": 10.7, "lowest_plasma_frequency_eV": 3.57, "highest_plasma_frequency_eV": 3.79, "resistivity_times_mean_free_path_along_best_axis_1e-16_ohm_m2": 10.5, "resistivity_times_mean_free_path_along_worst_axis_1e-16_ohm_m2": 10.8, "spin_polarisation_of_current_percent": 22}, "ground_state": {"method": "r²SCAN", "program": "dft", "energy_above_hull_meV_per_atom": 59, "magnetic_order": "ferromagnetic"}, "notes_on_the_results": {"notes": ["The plasma frequency is 3.57 eV in the ab plane and 3.79 along c, with a root mean square of 3.64.", "The resistivity times λ is 10.8 × 10⁻¹⁶ Ω m² in the ab plane and 10.5 along c, with a harmonic mean of 10.7.", "The mean plasma frequency is 2.84 eV for the majority spin and 2.28 eV for the minority spin, which add in squares. In these sums the two spins have 0.77 and 0.48 states per eV and atom, with root-mean-square velocities of 2.62 and 2.67 × 10⁵ m/s. With one relaxation time, the current's spin polarisation is 22%, in favour of the majority spin."]}, "run_times": {"this_property": ["r²SCAN single point with band energies, 13 runs (9 atoms, 726 k-points, spin-polarised): from 16 s (bands at 69 k-points) to 36 s (bands at 732 k-points) on 16 vCPUs (AMD EPYC), summing to 6.1 min.", "BoltzTraP2, band interpolation and Boltzmann transport, 5 runs (9 atoms): from 6 s (20 bands, 69 irreducible k-points) to 59 s (20 bands, 2,926 irreducible k-points) on 4 vCPUs (AMD EPYC), summing to 92 s.", "Together these used 1.7 vCPU-hours."]}}